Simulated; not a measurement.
{"defect": "interstitial F", "place": "3.7 Å into the amorphous Al₂O₃ from interface 1, amorphous InGaZn₄O₇ under amorphous Al₂O₃", "stack": "amorphous Al₂O₃ on amorphous InGaZn₄O₇", "series": ["interstitial F in a stack of amorphous Al₂O₃ on amorphous InGaZn₄O₇, by its depth at interface 1, amorphous InGaZn₄O₇ under amorphous Al₂O₃"], "model": "The clean cell has 273 atoms and is 11.0 × 11.0 Å in the plane. It repeats 14 Å of amorphous InGaZn₄O₇ and 11 Å of amorphous Al₂O₃, with no vacuum. The periodic stack has 14 Å of amorphous InGaZn₄O₇ and 11 Å of amorphous Al₂O₃, with two abrupt interfaces and no hydrogen. Both glasses were melted and quenched together, with walls to keep their cations from mixing, on the learned potential NEP89, and then annealed on the learned potential PET-MAD, while a restraint kept the layers from polarising along the normal. This one was chosen from 10 that r²SCAN relaxed, by their energies, gaps, built-in fields and odd coordinations. r²SCAN aged it by keeping whichever of 490 local disturbances lowered it, and relaxed its atoms and its period at a fixed area. The disorder of so small a cell leaves a built-in field of about 0.6 V/nm in the amorphous Al₂O₃, in r²SCAN. It is one model of many possible local structures.", "method": "Plane-wave PAW DFT in our DFT code, with waves that fade out about a cutoff of 510 eV and end at 561, the one k-point (¼, ¼, ¼) and 0.01 eV of Gaussian smearing. The meta-GGA r²SCAN and the screened hybrid HSE06 each relaxed all the atoms, at a fixed lattice. The learned potential PET-MAD, which knows no charge, relaxed 86 starts near this site and proposed 19 forms. Rough neutral single points, and then the relaxed states' orbitals, suggested which charges could be stable with the Fermi level between about -0.2 and 4.1 eV on HSE06's scale below. No charge past ±4 was tried, nor past ±2 in a cell that differs from the clean one only by an O atom or an added H. r²SCAN relaxed the likeliest forms, and some that were built by rule, with the charge +1, 0 or −1. In each charge that it held, it also relaxed any new form among the lowest two that another learned potential found from those forms and 32 or more distortions. That search had two rounds, whose starts and forms are counted together, repeats included. The second had more and other distortions, and handed up to twice as many forms to r²SCAN. HSE06 relaxed the lowest of them and further starts, with the charge +1, 0 or −1. Each charge's lowest state was then solved again, in every functional, with a free spin and a search for lower electronic states. A charge counts only if it stays at the defect. Its periodic images are removed by this study's own solution of Komsa and Pasquarello's model, with a Gaussian charge and a fitted dipole between layers of calculated permittivity, lined up at the far atoms. As a check, HSE06 relaxed each state again in a cell of twice the area, without that search. A layer's band edges are calculated apart, in the same functional on a k-mesh, and lined up by the potential at its inner atoms. They are the bulk material's, and lack a thin layer's confinement, though a monolayer's are those of the lone sheet. A crystal's have r²SCAN's shift from spin–orbit coupling, which nothing else has, and a glass's lie in the tails of its bands. No energy has vibrations or temperature.", "known_errors": "Against 10 measured levels of dangling bonds at Si and SiC under SiO₂, HSE06 was 0.58 eV off on average (28% of the gap). That failed our check, as it did no better between like cases than predicting no change. On Si its +1/0 levels were on average 0.31 eV too low (28%), and its 0/−1 levels 0.13 eV too high (12%). On SiC those of a C adatom over a second-layer C, which may not be the measured centre, were 2.01 eV too high (62%). Against 46 measured levels of main-group defects in bulk crystals, placed in the middle of such stacks' channels, HSE06 gave a value for 43, and was 0.13 eV off on average (7% of the gap). That missed our marks, but beat predicting no change between like cases. Against 24 measured levels of transition metals placed likewise, HSE06 was 0.18 eV off on average (13% of the gap). That passed our check. Against 9 measured levels in insulators, which are less surely assigned, HSE06 gave a value for 7, and was 0.54 eV off on average (8% of the insulator's calculated gap), mostly too low. That missed our marks, but beat predicting no change between like cases. Against 36 measured valence offsets at insulators, HSE06 was 0.73 eV off on average (36% of their size), mostly too low. That missed our marks, but beat predicting no change between like cases. HSE06's isotropic hyperfine couplings were a median of 22% from 9 measured ones. That missed our marks, but beat predicting no change between like cases. A 4×4 k-mesh moved r²SCAN's formation energies of seven defects by up to 0.03 eV (about 1%) in a stack on Si that is 12 Å wide, and a Si vacancy's by 0.18 eV (about 5%) in one of 11 Å. The search for forms had one round unless the method says two, and it can miss a lower one, above all in a glass. After one round, a harder search put some charge over 0.1 eV lower in r²SCAN in 18 of 70 random defects, by 0.55 eV on average (19% of those formation energies) and up to 1.3. After two, a third round did so in 8 of 50 others, by 0.47 eV on average (23% of those formation energies) and up to 1.0. A state with fewer than two unpaired electrons had our DFT code's light search for lower electronic states, and its standard one lowered none of 180 such states. In 139 defects, VASP's r²SCAN levels on the same structures differed by 0.02 eV on average (0.8% of the first layer's HSE06 gap).", "notes": ["In HSE06 these atoms have left their sites in the clean stack, by up to 2.1 Å: in charge +1, O101. The energies and levels of such a charge include that rearrangement.", "In HSE06's charge +1 the stack's own anions have bonded to each other (O101–O255), which takes two holes. A level that makes such a bond may be the stack's own, and the search reaches it beside only some defects.", "In HSE06's charge +1 the added atom has pushed one of the stack's own over 2 Å away. The place given is the added atom's, and the trap may lie several Å from it.", "The defect may have further levels in its own layer's wider gap, since a charge whose orbital lies in the bands of amorphous InGaZn₄O₇ can't be kept on it here.", "A level within about 1 eV of an edge of amorphous Al₂O₃ may be that of a carrier which the glass traps by itself, beside the defect.", "In charge +1 it lies 2.3 Å into the amorphous Al₂O₃ from interface 1, amorphous InGaZn₄O₇ under amorphous Al₂O₃."], "conventions": "Edges, levels and orbitals count from each functional's own valence edge of amorphous InGaZn₄O₇, where that layer comes nearest to the defect. A formation energy has the Fermi level there, and exchanges atoms with F₂ molecules. Atoms keep their numbers in the clean stack. The near atoms' places count from the defect's centre, with z across the layers. Each is at its periodic image nearest that, so a bond may cross the cell's edge. An IAO charge is an atom's charge in our DFT code's intrinsic atomic orbitals. A distortion includes any shift of whole layers against each other, which so small a cell can exaggerate.", "band_edges_eV": {"HSE06": {"amorphous InGaZn₄O₇": {"valence": 0.0, "conduction": 2.47}, "amorphous Al₂O₃": {"valence": -0.06, "conduction": 5.38}}, "HISS": {"amorphous InGaZn₄O₇": {"valence": 0.0, "conduction": 3.4}, "amorphous Al₂O₃": {"valence": -0.15, "conduction": 6.35}}, "TASK": {"amorphous InGaZn₄O₇": {"valence": 0.0, "conduction": 2.25}, "amorphous Al₂O₃": {"valence": -0.21, "conduction": 5.91}}, "r²SCAN": {"amorphous InGaZn₄O₇": {"valence": 0.0, "conduction": 1.32}, "amorphous Al₂O₃": {"valence": -0.1, "conduction": 4.28}}}, "lowest held charges as the Fermi level rises through the gap of amorphous InGaZn₄O₇": {"HSE06": ["+1", "−1"], "HISS": ["+1", "−1"], "TASK": ["−1"], "r²SCAN": ["−1"]}, "charge_transition_levels": [{"charges": "+1/0", "eV": {"HSE06": 1.23, "HISS": 1.85, "TASK": -0.13}, "against amorphous InGaZn₄O₇": {"in the gap": ["HSE06", "HISS"], "under the valence edge": ["TASK"]}, "in_HSE06": {"both_charges_can_be_the_lowest": false, "mass_weighted_distortion_angstrom_root_u": 22.0, "note": "The two charges differ in their bonds, so the distortion and any relaxation energy include that rebonding, which may have a barrier.", "from the edges of amorphous InGaZn₄O₇, eV": {"over_valence": 1.23, "under_conduction": 1.24}, "from the edges of amorphous Al₂O₃, eV": {"over_valence": 1.29, "under_conduction": 4.15}, "eV in a cell of twice the area": 1.26}}, {"charges": "+1/−1", "eV": {"HSE06": 0.9, "HISS": 1.44, "TASK": -0.23, "r²SCAN": -0.02}, "against amorphous InGaZn₄O₇": {"in the gap": ["HSE06", "HISS"], "under the valence edge": ["TASK", "r²SCAN"]}, "in_HSE06": {"both_charges_can_be_the_lowest": true, "mass_weighted_distortion_angstrom_root_u": 22.0, "note": "The two charges differ in their bonds, so the distortion and any relaxation energy include that rebonding, which may have a barrier.", "from the edges of amorphous InGaZn₄O₇, eV": {"over_valence": 0.9, "under_conduction": 1.57}, "from the edges of amorphous Al₂O₃, eV": {"over_valence": 0.96, "under_conduction": 4.47}, "eV in a cell of twice the area": 0.9}}, {"charges": "0/−1", "eV": {"HSE06": 0.57, "HISS": 1.03, "TASK": -0.33}, "against amorphous InGaZn₄O₇": {"in the gap": ["HSE06", "HISS"], "under the valence edge": ["TASK"]}, "in_HSE06": {"both_charges_can_be_the_lowest": false, "mass_weighted_distortion_angstrom_root_u": 3.0, "from the edges of amorphous InGaZn₄O₇, eV": {"over_valence": 0.57, "under_conduction": 1.9}, "from the edges of amorphous Al₂O₃, eV": {"over_valence": 0.64, "under_conduction": 4.8}, "at the fixed atoms of charge 0": {"vertical_level_eV": 2.24, "relaxation_energy_eV": 1.67}, "eV in a cell of twice the area": 0.54}}], "U = E(q+1) + E(q−1) − 2E(q), in eV, by q": {"0": {"HSE06": -0.66, "HISS": -0.83, "TASK": -0.21}}, "charge_states": [{"charge": "+1", "formation_energy_eV": {"HSE06": -2.06, "HISS": -2.81, "r²SCAN": -1.36}, "in_HSE06": {"net_spin_moment_mu_B": 0, "atoms": [{"atom": "F274", "bonds_angstrom": {"Al192": 1.848}, "iao_charge": -0.51}, {"atom": "Ga9", "bonds_angstrom": {"O247": 1.787, "O258": 1.808, "O77": 1.86, "O237": 1.918}, "bond_angles_degrees": [95.6, 99.6, 104.3, 109.5, 119.6, 127.1], "iao_charge": 1.06, "iao_charge_in_the_clean_stack": 1.06}, {"atom": "O104", "bonds_angstrom": {"Al186": 1.72, "Zn38": 1.837, "Zn24": 2.126}, "bond_angles_degrees": [95.0, 117.6, 147.4], "iao_charge": -1.11, "iao_charge_in_the_clean_stack": -1.06}, {"atom": "Zn24", "bonds_angstrom": {"O203": 1.912, "O247": 1.985, "O104": 2.126, "O101": 2.154, "O237": 2.197, "O273": 2.251}, "iao_charge": 1.56, "iao_charge_in_the_clean_stack": 1.56}, {"atom": "O255", "bonds_angstrom": {"O101": 1.477, "Al146": 1.987, "Zn34": 1.987}, "bond_angles_degrees": [62.5, 90.9, 153.4], "iao_charge": -0.62, "iao_charge_in_the_clean_stack": -1.07}, {"atom": "Zn38", "bonds_angstrom": {"O104": 1.837, "O118": 1.913, "O102": 1.97, "O77": 2.279}, "bond_angles_degrees": [78.5, 86.4, 88.9, 109.4, 114.3, 155.3], "iao_charge": 1.51, "iao_charge_in_the_clean_stack": 1.51}, {"atom": "O269", "bonds_angstrom": {"Al192": 1.767, "Al146": 1.798, "Zn48": 1.962}, "bond_angles_degrees": [104.4, 111.5, 126.8], "iao_charge": -1.03, "iao_charge_in_the_clean_stack": -1.08}, {"atom": "O101", "bonds_angstrom": {"O255": 1.477, "Al146": 1.848, "Al144": 2.014, "Zn24": 2.154}, "bond_angles_degrees": [72.4, 97.4, 110.6, 115.5, 127.2, 130.0], "iao_charge": -0.53, "iao_charge_in_the_clean_stack": -0.89}], "new_bonds_angstrom": {"Zn24–O101": 2.15, "Zn38–O77": 2.28, "O87–Al192": 2.08, "O101–O255": 1.48, "Al192–F274": 1.85}, "broken_bonds_angstrom": {"Ga9–O104": 2.57, "Zn24–O255": 3.09, "Zn38–O269": 3.07, "O101–Al149": 3.77, "O101–Al192": 3.62, "Al144–O255": 2.89}, "largest_move_of_a_host_atom_angstrom": {"within 5 Å": 2.16, "beyond": 0.2}, "included_correction_for_periodic_images_eV": 0.08, "near_atoms_angstrom": {"O209": [-1.39, -0.64, 0.76], "Al148": [0.53, 1.72, -0.79], "Al164": [-0.58, -1.91, -0.16], "O87": [-0.03, 0.51, -1.97], "O261": [0.92, -1.79, -1.13], "O270": [0.28, 2.18, 0.9], "O234": [2.14, 0.99, -0.71], "Al192": [1.82, -0.43, -1.78], "O210": [0.12, -0.24, 2.69], "Al155": [0.81, 1.26, 2.29], "Al194": [-2.75, 0.22, -0.01], "O206": [-0.02, -2.67, 1.39], "O70": [-2.46, -0.81, -1.61], "Al151": [-1.03, -1.6, 2.41], "Al166": [-1.57, 0.05, -2.85], "O211": [-2.7, 1.69, -1.1], "F274": [3.43, -1.24, -1.36], "Al186": [1.62, -3.39, -1.58], "O269": [2.3, -0.45, -3.48], "O118": [-1.22, -1.1, -4.17], "Zn48": [1.88, 1.35, -4.13], "Zn38": [0.09, -2.5, -4.05], "O104": [1.5, -3.4, -3.29], "O273": [3.34, -4.0, -1.43], "Al146": [3.87, -1.04, -4.15], "Al144": [4.87, -2.97, -1.46], "O101": [4.2, -2.66, -3.33], "O247": [1.9, 4.98, -3.37], "O102": [0.36, -2.36, -6.0], "O77": [-0.65, -4.53, -4.75], "Zn24": [3.24, -4.57, -3.61], "O258": [0.49, 4.07, -5.65], "O255": [5.33, -2.38, -4.24], "Zn34": [-4.77, -4.06, -3.7], "Ga9": [0.98, -5.43, -4.78], "O237": [2.48, -4.63, -5.67], "O203": [4.93, -5.48, -3.62]}}, "change of HSE06's formation energy in a cell of twice the area, eV": 0.0, "higher_forms_without_the_electronic_search": {"r²SCAN": [{"eV_higher": 0.06, "net_spin_moment_mu_B": 0, "new_bonds_angstrom": {"Zn24–O101": 2.19, "Zn38–O77": 2.28, "O87–Al192": 1.97, "O101–O255": 1.52, "Al186–F274": 1.99, "Al192–F274": 1.88}, "broken_bonds_angstrom": {"Ga9–O104": 2.66, "Zn24–O255": 3.15, "Zn38–O269": 3.07, "O101–Al149": 3.74, "O101–Al192": 3.72, "Al144–O255": 2.92}}, {"eV_higher": 0.2, "net_spin_moment_mu_B": 0, "new_bonds_angstrom": {"Zn34–O101": 2.03, "O87–Al192": 2.01, "O101–O255": 1.51, "Al192–F274": 1.84}, "broken_bonds_angstrom": {"Zn34–O255": 2.83, "O101–Al149": 3.65, "O101–Al192": 4.05, "Al144–O255": 2.87}}, {"eV_higher": 1.48, "net_spin_moment_mu_B": 0, "new_bonds_angstrom": {"Zn34–O143": 2.16, "Zn38–O77": 2.28, "O87–Al192": 1.91, "O101–Al186": 2.1, "O101–F274": 1.49}, "broken_bonds_angstrom": {"Zn34–O222": 2.48, "Zn38–O269": 2.96, "O101–Al144": 2.44, "O101–Al146": 2.9, "O101–Al149": 2.84}}]}}, {"charge": "0", "formation_energy_eV": {"HSE06": -0.84, "HISS": -0.96}, "in_HSE06": {"net_spin_moment_mu_B": 1, "atoms": [{"atom": "F274", "bonds_angstrom": {"Al164": 1.847, "Al148": 1.885}, "bond_angles_degrees": [143.5], "iao_charge": -0.48}, {"atom": "O209", "bonds_angstrom": {"Al194": 1.875, "Al151": 1.89, "Al164": 2.013}, "bond_angles_degrees": [91.5, 104.6, 163.9], "iao_charge": -0.47, "iao_charge_in_the_clean_stack": -0.9}], "new_bonds_angstrom": {"Al148–F274": 1.88, "Al164–F274": 1.85}, "largest_move_of_a_host_atom_angstrom": {"within 5 Å": 0.5, "beyond": 0.13}, "hirshfeld_spins": {"O209": 0.73}, "hyperfine_couplings_MHz": [{"atom": "O209", "isotope": "O-17", "isotropic": -54.8, "principal_values": [-311.2, 73.1, 73.8]}, {"atom": "F274", "isotope": "F-19", "isotropic": 116.7, "principal_values": [34.4, 35.6, 280.3]}, {"atom": "O210", "isotope": "O-17", "isotropic": -16.8, "principal_values": [-36.0, -7.2, -7.1]}, {"atom": "O232", "isotope": "O-17", "isotropic": -8.5, "principal_values": [-30.4, 2.4, 2.5]}], "localised_orbitals": [{"eV": 1.44, "spin": "down", "filling": 0.0, "share_on_the_near_atoms": 0.83, "largest_shares": {"O209": 0.7}}], "included_correction_for_periodic_images_eV": 0.0, "near_atoms_angstrom": {"F274": [0.0, 0.0, 0.0], "Al164": [-0.58, -1.73, -0.3], "Al148": [0.54, 1.59, -0.86], "O209": [-1.8, -0.82, 1.01], "O270": [0.35, 2.28, 0.84], "O87": [0.0, 0.76, -2.36], "O261": [0.98, -1.87, -1.33], "O234": [2.21, 0.94, -0.82], "O210": [-0.1, -0.2, 2.59], "Al155": [0.75, 1.24, 2.19], "O70": [-2.16, -0.79, -1.49], "Al192": [2.14, -0.59, -1.75], "O206": [0.0, -2.59, 1.26], "Al194": [-2.89, 0.28, -0.04], "Al151": [-1.03, -1.77, 2.46], "Al166": [-1.53, 0.1, -2.91], "O211": [-2.81, 1.7, -1.1]}}, "change of HSE06's formation energy in a cell of twice the area, eV": 0.02}, {"charge": "−1", "formation_energy_eV": {"HSE06": -0.26, "HISS": 0.07, "r²SCAN": -1.4}, "in_HSE06": {"net_spin_moment_mu_B": 0, "atoms": [{"atom": "F274", "bonds_angstrom": {"Al148": 1.82, "Al164": 1.879}, "bond_angles_degrees": [146.1], "iao_charge": -0.49}, {"atom": "Zn48", "bonds_angstrom": {"O142": 1.933, "O94": 2.014, "O269": 2.025, "O87": 2.209}, "bond_angles_degrees": [84.3, 89.4, 104.8, 111.1, 112.4, 139.0], "iao_charge": 1.52, "iao_charge_in_the_clean_stack": 1.52}, {"atom": "O96", "bonds_angstrom": {"Ga8": 1.818, "Zn63": 1.916, "In22": 2.24}, "bond_angles_degrees": [91.6, 98.5, 106.9], "iao_charge": -1.0, "iao_charge_in_the_clean_stack": -1.04}], "new_bonds_angstrom": {"Zn48–O87": 2.21, "Al148–F274": 1.82, "Al164–F274": 1.88}, "broken_bonds_angstrom": {"Zn48–O96": 2.42}, "largest_move_of_a_host_atom_angstrom": {"within 5 Å": 0.52, "beyond": 0.14}, "included_correction_for_periodic_images_eV": 0.07, "near_atoms_angstrom": {"F274": [0.12, 0.03, -0.04], "Al164": [-0.66, -1.67, -0.25], "Al148": [0.55, 1.6, -0.85], "O209": [-1.8, -0.86, 0.97], "O270": [0.38, 2.29, 0.85], "O261": [0.97, -1.86, -1.32], "O87": [-0.02, 0.82, -2.4], "O234": [2.24, 0.99, -0.88], "Al155": [0.77, 1.24, 2.2], "O210": [0.03, -0.23, 2.63], "O70": [-2.14, -0.81, -1.53], "Al192": [2.15, -0.61, -1.7], "Al194": [-2.83, 0.24, 0.06], "O206": [0.0, -2.61, 1.26], "Al151": [-1.07, -1.69, 2.38], "Al166": [-1.54, 0.11, -2.91], "O211": [-2.84, 1.65, -1.08], "O269": [2.14, -0.64, -3.54], "Zn48": [1.57, 1.27, -3.87], "O94": [3.03, 2.39, -3.04], "O142": [0.23, 1.42, -5.25], "O96": [3.07, 1.55, -5.74], "Zn63": [1.64, 2.7, -6.29], "Ga8": [2.93, 0.02, -6.71], "In22": [4.67, 2.34, -7.09]}}, "change of HSE06's formation energy in a cell of twice the area, eV": -0.01, "higher_forms_without_the_electronic_search": {"r²SCAN": [{"eV_higher": 0.64, "net_spin_moment_mu_B": 0, "new_bonds_angstrom": {"Zn38–O261": 2.17, "O70–Al164": 2.04, "Al186–F274": 1.9, "Al192–F274": 1.85}}]}}], "charges_tried_and_not_held": {"r²SCAN": {"0": "a hole lay in the stack's own filled states, wholly or in part"}}, "agreement_of_the_functionals": {"formation_energies_of_one_sign": "2 of 3"}, "run_times": ["r²SCAN relaxation in our DFT code, 7 runs (273 to 274 atoms): 41 to 595 s each on 16 vCPUs (AMD EPYC, AMD EPYC 9755, Intel Xeon).", "search of the defect's forms with the learned potential PET-MAD, 2 runs (274 atoms): 437 to 452 s each on 16 vCPUs (AMD EPYC, Intel Xeon).", "r²SCAN single point with a search for lower states in our DFT code (273 atoms): 156 s on 16 vCPUs (AMD EPYC).", "r²SCAN rough single points on the proposed forms in our DFT code, 6 runs (274 atoms): 39 to 364 s each on 16 vCPUs (AMD EPYC, AMD EPYC 9755, Intel Xeon, Intel Xeon 6975P-C).", "r²SCAN relaxation in our DFT code, 7 runs (273 to 274 atoms): 13 to 26 s each on one H100.", "relaxations with a learned potential, and not DFT, 4 runs (274 atoms): 7 to 21 s each on one shared H100.", "r²SCAN single point with a search for lower states in our DFT code, 2 runs (274 atoms): 14 to 19 s each on one H100.", "HSE06 relaxation in our DFT code (273 atoms): 400 s on 16 vCPUs (AMD EPYC).", "HSE06 single point with a search for lower states in our DFT code (273 atoms): 607 s on 32 vCPUs (AMD EPYC).", "HSE06 relaxation in our DFT code, 7 runs (274 to 547 atoms): 18 to 83 s each on one H100.", "HSE06 single point with a search for lower states in our DFT code, 4 runs (274 atoms): 39 to 109 s each on one H100.", "HISS single point with a search for lower states in our DFT code, 3 runs (274 atoms): 53 to 63 s each on one H100.", "HISS single point with a search for lower states in our DFT code (273 atoms): 625 s on 32 vCPUs (AMD EPYC).", "TASK single point with a search for lower states in our DFT code, 3 runs (274 atoms): 14 to 19 s each on one H100.", "TASK single point with a search for lower states in our DFT code (273 atoms): 135 s on 16 vCPUs (AMD EPYC).", "HSE06 relaxation in our DFT code (546 atoms): 30 s on one H200."]}